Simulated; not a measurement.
{"material": "amorphous Tb₂O₃ on GaN", "family": "amorphous insulators on GaN and silicon carbide", "design": {"channel": "GaN", "host": "Tb", "guest": null, "share": 0.5, "nitrogen": 0}, "what": "one periodic stack of amorphous Tb₂O₃ and GaN(0001), with two interfaces", "formula": "Ga120Tb40H18N120O69", "method": "Quenched from the melt with the learned potential PET-MAD, and partly relaxed in r²SCAN (our DFT code) with the channel's inner planes held. The barriers use this stack's line-up, HSE06 edges for the channel, and dielectric-dependent PBE0 edges for the vibrating glass. The channel is two mirrored halves, whose backs are capped with hydrogen and face each other across a gap.", "check_against_measurements": {"summary": "Barriers for holes were compared with 18 photoemission values from three groups, mostly of simple oxides on GaN. A change of insulator within one group's values was 0.63 eV off, against 1.03 eV for predicting no change, but among the metal oxides alone it was hardly better than predicting no change. Barriers for electrons failed the same check (1.6 eV off, no better than no change), and oxynitrides, the interface's own dipole and the other properties are unchecked.", "properties": {"barrier for holes": {"bar": "missed, with an error in a change of 0.63 eV, where 0.5 was allowed and predicting no change gives 1.03", "least_change_taken_as_resolved": "0.65 eV"}}, "failed": {"barrier for electrons": "an error in a change of 1.63 eV, against a bar of 0.50 and 1.60 for predicting no change"}}, "known_limit": "Against 12 measured cases on GaN and SiC, ten of this method's conduction edges were within about 0.8 eV, as often high as low. MgO's was about 3 eV too low, and that of an oxide of Al and Ti 1.5 eV too high. So a change in the barrier for electrons between insulators was no better than predicting none. Where our DFT code holds a lanthanide's 4f shell in the core, it uses pslibrary's PAW files with an added f projector. That projector was set by agreement with VASP, so a repeat in VASP isn't wholly independent.", "caveats": ["The learned potential treated Tb as Y. DFT has Tb with its 4f shell in the core, so the edges leave out any 4f levels.", "By our own rule, a cell is partly crystallised if its cations' strongest Bragg peak is over half a perfect crystal's. Glassy ones have 0.15 to 0.4 of it, and some lie between.", "The hybrid's gaps of these glasses can miss those of real films by about 2 eV either way. Silica's is 9.9 eV against a measured 8.9 (Afanas'ev and Stesmans, 2000), and MgO's barriers on GaN are 2.3 eV for holes and 0.1 for electrons, against a measured 1.2 and 2.8 (Supardan and colleagues, 2019)."], "quench_ps": 13.8, "partly_crystallised": false, "strongest_bragg_peak_of_the_cations": 0.349, "barriers_ev": {"electrons": 1.173, "holes": 0.833}, "r2scan_gap_at_one_k_point_ev": 2.092, "largest_force_left_ev_angstrom": 0.089, "structure_from_learned_potential": {"lattice_angstrom": [[9.567, 5.524, 0.0], [-9.567, 5.524, 0.0], [0.0, 0.0, 46.012]], "sites_fractional": [["Ga", 0.0019, 0.5022, 0.61], ["Ga", 0.17, 0.8379, 0.6101], ["Ga", 0.0039, 0.0043, 0.6122], ["Ga", 0.1708, 0.337, 0.6108], ["Ga", 0.3347, 0.6733, 0.6071], ["Ga", 0.3365, 0.1705, 0.6111], ["Ga", 0.5064, 0.5067, 0.6099], ["Ga", 0.6714, 0.8379, 0.6095], ["Ga", 0.5045, 0.0039, 0.6111], ["Ga", 0.6713, 0.3346, 0.6074], ["Ga", 0.8384, 0.6719, 0.6078], ["Ga", 0.8367, 0.1695, 0.6106], ["N", 0.1654, 0.6701, 0.5952], ["N", 0.3377, 0.0044, 0.5967], ["N", 0.1706, 0.1707, 0.5967], ["N", 0.3382, 0.5037, 0.5966], ["N", 0.505, 0.8383, 0.5954], ["N", 0.5024, 0.3383, 0.5966], ["N", 0.6688, 0.6698, 0.5956], ["N", 0.839, 0.0045, 0.5964], ["N", 0.6704, 0.1665, 0.5954], ["N", 0.8363, 0.5034, 0.5949], ["N", 0.0057, 0.8409, 0.5958], ["N", 0.0037, 0.3357, 0.5965], ["Ga", 0.1656, 0.6671, 0.5531], ["Ga", 0.3341, 0.0006, 0.554], ["Ga", 0.1669, 0.1668, 0.5541], ["Ga", 0.3338, 0.4998, 0.5535], ["Ga", 0.5013, 0.8348, 0.5533], ["Ga", 0.4996, 0.3337, 0.5536], ["Ga", 0.6666, 0.667, 0.5531], ["Ga", 0.8348, 0.001, 0.5539], ["Ga", 0.6671, 0.1656, 0.5533], ["Ga", 0.8341, 0.5005, 0.5529], ["Ga", 0.0015, 0.8354, 0.5535], ["Ga", 0.0004, 0.3334, 0.5538], ["N", 0.0, 0.5, 0.5394], ["N", 0.1667, 0.8333, 0.5394], ["N", 0.0, 0.0, 0.5394], ["N", 0.1667, 0.3333, 0.5394], ["N", 0.3333, 0.6667, 0.5394], ["N", 0.3333, 0.1667, 0.5394], ["N", 0.5, 0.5, 0.5394], ["N", 0.6667, 0.8333, 0.5394], ["N", 0.5, 0.0, 0.5394], ["N", 0.6667, 0.3333, 0.5394], ["N", 0.8333, 0.6667, 0.5394], ["N", 0.8333, 0.1667, 0.5394], ["Ga", 0.0, 0.5, 0.4969], ["Ga", 0.1667, 0.8333, 0.4969], ["Ga", 0.0, 0.0, 0.4969], ["Ga", 0.1667, 0.3333, 0.4969], ["Ga", 0.3333, 0.6667, 0.4969], ["Ga", 0.3333, 0.1667, 0.4969], ["Ga", 0.5, 0.5, 0.4969], ["Ga", 0.6667, 0.8333, 0.4969], ["Ga", 0.5, 0.0, 0.4969], ["Ga", 0.6667, 0.3333, 0.4969], ["Ga", 0.8333, 0.6667, 0.4969], ["Ga", 0.8333, 0.1667, 0.4969], ["N", 0.1667, 0.6667, 0.483], ["N", 0.3333, 1.0, 0.483], ["N", 0.1667, 0.1667, 0.483], ["N", 0.3333, 0.5, 0.483], ["N", 0.5, 0.8333, 0.483], ["N", 0.5, 0.3333, 0.483], ["N", 0.6667, 0.6667, 0.483], ["N", 0.8333, 1.0, 0.483], ["N", 0.6667, 0.1667, 0.483], ["N", 0.8333, 0.5, 0.483], ["N", 0.0, 0.8333, 0.483], ["N", 1.0, 0.3333, 0.483], ["Ga", 0.1667, 0.6667, 0.4405], ["Ga", 0.3333, 1.0, 0.4405], ["Ga", 0.1667, 0.1667, 0.4405], ["Ga", 0.3333, 0.5, 0.4405], ["Ga", 0.5, 0.8333, 0.4405], ["Ga", 0.5, 0.3333, 0.4405], ["Ga", 0.6667, 0.6667, 0.4405], ["Ga", 0.8333, 1.0, 0.4405], ["Ga", 0.6667, 0.1667, 0.4405], ["Ga", 0.8333, 0.5, 0.4405], ["Ga", 0.0, 0.8333, 0.4405], ["Ga", 1.0, 0.3333, 0.4405], ["N", 0.0, 0.5, 0.4265], ["N", 0.1667, 0.8333, 0.4265], ["N", 0.0, 0.0, 0.4265], ["N", 0.1667, 0.3333, 0.4265], ["N", 0.3333, 0.6667, 0.4265], ["N", 0.3333, 0.1667, 0.4265], ["N", 0.5, 0.5, 0.4265], ["N", 0.6667, 0.8333, 0.4265], ["N", 0.5, 0.0, 0.4265], ["N", 0.6667, 0.3333, 0.4265], ["N", 0.8333, 0.6667, 0.4265], ["N", 0.8333, 0.1667, 0.4265], ["Ga", 0.0, 0.5, 0.384], ["Ga", 0.1667, 0.8333, 0.384], ["Ga", 0.0, 0.0, 0.384], ["Ga", 0.1667, 0.3333, 0.384], ["Ga", 0.3333, 0.6667, 0.384], ["Ga", 0.3333, 0.1667, 0.384], ["Ga", 0.5, 0.5, 0.384], ["Ga", 0.6667, 0.8333, 0.384], ["Ga", 0.5, 0.0, 0.384], ["Ga", 0.6667, 0.3333, 0.384], ["Ga", 0.8333, 0.6667, 0.384], ["Ga", 0.8333, 0.1667, 0.384], ["N", 0.1667, 0.6667, 0.3701], ["N", 0.3333, 1.0, 0.3701], ["N", 0.1667, 0.1667, 0.3701], ["N", 0.3333, 0.5, 0.3701], ["N", 0.5, 0.8333, 0.3701], ["N", 0.5, 0.3333, 0.3701], ["N", 0.6667, 0.6667, 0.3701], ["N", 0.8333, 1.0, 0.3701], ["N", 0.6667, 0.1667, 0.3701], ["N", 0.8333, 0.5, 0.3701], ["N", 0.0, 0.8333, 0.3701], ["N", 1.0, 0.3333, 0.3701], ["H", 0.3333, 1.0, 0.3479], ["H", 0.1667, 0.1667, 0.3479], ["H", 0.3333, 0.5, 0.3479], ["H", 0.5, 0.8333, 0.3479], ["H", 0.6667, 0.6667, 0.3479], ["H", 0.6667, 0.1667, 0.3479], ["H", 0.8333, 0.5, 0.3479], ["H", 0.0, 0.8333, 0.3479], ["H", 1.0, 0.3333, 0.3479], ["Ga", 0.0011, 0.4965, 0.9972], ["Ga", 0.1705, 0.8349, 0.9988], ["Ga", 0.995, 0.0002, 0.9993], ["Ga", 0.166, 0.3273, 0.0001], ["Ga", 0.3339, 0.6643, 0.0085], ["Ga", 0.3271, 0.1567, 0.0017], ["Ga", 0.4998, 0.4971, 0.9994], ["Ga", 0.6651, 0.8302, 0.9989], ["Ga", 0.5004, 0.997, 0.9985], ["Ga", 0.6647, 0.3297, 0.0073], ["Ga", 0.8312, 0.6642, 0.9967], ["Ga", 0.8351, 0.1666, 0.9991], ["N", 0.1647, 0.6638, 0.0135], ["N", 0.3351, 0.9947, 0.015], ["N", 0.1632, 0.1619, 0.0152], ["N", 0.3341, 0.4967, 0.0145], ["N", 0.5004, 0.8315, 0.0147], ["N", 0.497, 0.3295, 0.0144], ["N", 0.6667, 0.6632, 0.0132], ["N", 0.8272, 0.9975, 0.0143], ["N", 0.6668, 0.1641, 0.0142], ["N", 0.8346, 0.4987, 0.0126], ["N", 0.9989, 0.8296, 0.0123], ["N", 0.0017, 0.3342, 0.0138], ["Ga", 0.1644, 0.6666, 0.0568], ["Ga", 0.3336, 0.9988, 0.0566], ["Ga", 0.1653, 0.1654, 0.0568], ["Ga", 0.3333, 0.4975, 0.0574], ["Ga", 0.5025, 0.8354, 0.0572], ["Ga", 0.4982, 0.3328, 0.0573], ["Ga", 0.6675, 0.6669, 0.0556], ["Ga", 0.833, 0.9998, 0.0561], ["Ga", 0.667, 0.1645, 0.057], ["Ga", 0.8356, 0.5023, 0.0563], ["Ga", 0.9998, 0.8333, 0.0552], ["Ga", 0.0001, 0.3335, 0.0559], ["N", 0.0, 0.5, 0.0704], ["N", 0.1667, 0.8333, 0.0704], ["N", 0.0, 0.0, 0.0704], ["N", 0.1667, 0.3333, 0.0704], ["N", 0.3333, 0.6667, 0.0704], ["N", 0.3333, 0.1667, 0.0704], ["N", 0.5, 0.5, 0.0704], ["N", 0.6667, 0.8333, 0.0704], ["N", 0.5, 0.0, 0.0704], ["N", 0.6667, 0.3333, 0.0704], ["N", 0.8333, 0.6667, 0.0704], ["N", 0.8333, 0.1667, 0.0704], ["Ga", 0.0, 0.5, 0.1129], ["Ga", 0.1667, 0.8333, 0.1129], ["Ga", 0.0, 0.0, 0.1129], ["Ga", 0.1667, 0.3333, 0.1129], ["Ga", 0.3333, 0.6667, 0.1129], ["Ga", 0.3333, 0.1667, 0.1129], ["Ga", 0.5, 0.5, 0.1129], ["Ga", 0.6667, 0.8333, 0.1129], ["Ga", 0.5, 0.0, 0.1129], ["Ga", 0.6667, 0.3333, 0.1129], ["Ga", 0.8333, 0.6667, 0.1129], ["Ga", 0.8333, 0.1667, 0.1129], ["N", 0.1667, 0.6667, 0.1268], ["N", 0.3333, 1.0, 0.1268], ["N", 0.1667, 0.1667, 0.1268], ["N", 0.3333, 0.5, 0.1268], ["N", 0.5, 0.8333, 0.1268], ["N", 0.5, 0.3333, 0.1268], ["N", 0.6667, 0.6667, 0.1268], ["N", 0.8333, 1.0, 0.1268], ["N", 0.6667, 0.1667, 0.1268], ["N", 0.8333, 0.5, 0.1268], ["N", 0.0, 0.8333, 0.1268], ["N", 1.0, 0.3333, 0.1268], ["Ga", 0.1667, 0.6667, 0.1693], ["Ga", 0.3333, 1.0, 0.1693], ["Ga", 0.1667, 0.1667, 0.1693], ["Ga", 0.3333, 0.5, 0.1693], ["Ga", 0.5, 0.8333, 0.1693], ["Ga", 0.5, 0.3333, 0.1693], ["Ga", 0.6667, 0.6667, 0.1693], ["Ga", 0.8333, 1.0, 0.1693], ["Ga", 0.6667, 0.1667, 0.1693], ["Ga", 0.8333, 0.5, 0.1693], ["Ga", 0.0, 0.8333, 0.1693], ["Ga", 1.0, 0.3333, 0.1693], ["N", 0.0, 0.5, 0.1832], ["N", 0.1667, 0.8333, 0.1832], ["N", 0.0, 0.0, 0.1832], ["N", 0.1667, 0.3333, 0.1832], ["N", 0.3333, 0.6667, 0.1832], ["N", 0.3333, 0.1667, 0.1832], ["N", 0.5, 0.5, 0.1832], ["N", 0.6667, 0.8333, 0.1832], ["N", 0.5, 0.0, 0.1832], ["N", 0.6667, 0.3333, 0.1832], ["N", 0.8333, 0.6667, 0.1832], ["N", 0.8333, 0.1667, 0.1832], ["Ga", 0.0, 0.5, 0.2258], ["Ga", 0.1667, 0.8333, 0.2258], ["Ga", 0.0, 0.0, 0.2258], ["Ga", 0.1667, 0.3333, 0.2258], ["Ga", 0.3333, 0.6667, 0.2258], ["Ga", 0.3333, 0.1667, 0.2258], ["Ga", 0.5, 0.5, 0.2258], ["Ga", 0.6667, 0.8333, 0.2258], ["Ga", 0.5, 0.0, 0.2258], ["Ga", 0.6667, 0.3333, 0.2258], ["Ga", 0.8333, 0.6667, 0.2258], ["Ga", 0.8333, 0.1667, 0.2258], ["N", 0.1667, 0.6667, 0.2397], ["N", 0.3333, 1.0, 0.2397], ["N", 0.1667, 0.1667, 0.2397], ["N", 0.3333, 0.5, 0.2397], ["N", 0.5, 0.8333, 0.2397], ["N", 0.5, 0.3333, 0.2397], ["N", 0.6667, 0.6667, 0.2397], ["N", 0.8333, 1.0, 0.2397], ["N", 0.6667, 0.1667, 0.2397], ["N", 0.8333, 0.5, 0.2397], ["N", 0.0, 0.8333, 0.2397], ["N", 1.0, 0.3333, 0.2397], ["H", 0.3333, 1.0, 0.2619], ["H", 0.1667, 0.1667, 0.2619], ["H", 0.3333, 0.5, 0.2619], ["H", 0.5, 0.8333, 0.2619], ["H", 0.6667, 0.6667, 0.2619], ["H", 0.6667, 0.1667, 0.2619], ["H", 0.8333, 0.5, 0.2619], ["H", 0.0, 0.8333, 0.2619], ["H", 1.0, 0.3333, 0.2619], ["Tb", 0.505, 0.1195, 0.7393], ["O", 0.5407, 0.6799, 0.8869], ["O", 0.9756, 0.3315, 0.7088], ["Tb", 0.9915, 0.6646, 0.675], ["O", 0.808, 0.1474, 0.8203], ["O", 0.2783, 0.7077, 0.7589], ["O", 0.0027, 0.369, 0.7737], ["O", 0.3139, 0.1331, 0.963], ["O", 0.6652, 0.3137, 0.6467], ["O", 0.5199, 0.5047, 0.7593], ["Tb", 0.2839, 0.4791, 0.869], ["Tb", 0.3411, 0.8319, 0.6777], ["O", 0.7615, 0.5056, 0.6948], ["O", 0.0847, 0.0714, 0.8234], ["Tb", 0.4988, 0.8449, 0.872], ["O", 0.9889, 0.8567, 0.8598], ["Tb", 0.4932, 0.6846, 0.7414], ["Tb", 0.669, 0.9887, 0.6779], ["O", 0.5069, 0.9925, 0.651], ["O", 0.4973, 0.7738, 0.6975], ["O", 0.3196, 0.6769, 0.6464], ["O", 0.5199, 0.5214, 0.6552], ["Tb", 0.8357, 0.2121, 0.8681], ["O", 0.7917, 0.6083, 0.7918], ["Tb", 0.6961, 0.935, 0.8001], ["Tb", 0.5295, 0.3391, 0.6735], ["O", 0.2345, 0.2914, 0.7825], ["O", 0.2184, 0.5107, 0.9109], ["O", 0.5181, 0.94, 0.8265], ["Tb", 0.6263, 0.6495, 0.9311], ["O", 0.8414, 0.0371, 0.7086], ["O", 0.5076, 0.2517, 0.9175], ["Tb", 0.9317, 0.9363, 0.7352], ["O", 0.8479, 0.1838, 0.9601], ["O", 0.6738, 0.1642, 0.7077], ["Tb", 0.8259, 0.183, 0.7446], ["O", 0.4186, 0.1232, 0.7826], ["O", 0.3398, 0.8537, 0.8995], ["Tb", 0.121, 0.5076, 0.7358], ["O", 0.0154, 0.8339, 0.7053], ["Tb", 0.3915, 0.0362, 0.9311], ["O", 0.3169, 0.6686, 0.8464], ["Tb", 0.3325, 0.7641, 0.8053], ["O", 0.1827, 0.0063, 0.9059], ["Tb", 0.8376, 0.5019, 0.9213], ["Tb", 0.3099, 0.1863, 0.8118], ["Tb", 0.0314, 0.2244, 0.8042], ["O", 0.6211, 0.0353, 0.7664], ["O", 0.9671, 0.5879, 0.7492], ["Tb", 0.5186, 0.3087, 0.8722], ["O", 0.4622, 0.3999, 0.8325], ["O", 0.8856, 0.0443, 0.7715], ["Tb", 0.3373, 0.2983, 0.9353], ["O", 0.6925, 0.5326, 0.8938], ["O", 0.7427, 0.7885, 0.8254], ["Tb", 0.7146, 0.7048, 0.6775], ["O", 0.9833, 0.495, 0.6496], ["O", 0.4969, 0.3027, 0.7207], ["O", 0.8384, 0.1699, 0.6519], ["O", 0.16, 0.6663, 0.7022], ["O", 0.3237, 0.9724, 0.7125], ["Tb", 0.1932, 0.6783, 0.9286], ["Tb", 0.6118, 0.1639, 0.8083], ["Tb", 0.0145, 0.8641, 0.9343], ["O", 0.8202, 0.8328, 0.912], ["Tb", 0.9729, 0.8399, 0.8099], ["O", 0.7195, 0.7272, 0.7273], ["O", 0.7227, 0.3295, 0.77], ["O", 0.3101, 0.3088, 0.888], ["O", 0.0245, 0.0275, 0.6522], ["O", 0.1137, 0.7453, 0.8173], ["Tb", 0.1115, 0.1131, 0.8731], ["O", 0.0136, 0.5083, 0.9572], ["Tb", 0.9166, 0.5023, 0.7915], ["O", 0.1848, 0.3275, 0.9614], ["Tb", 0.7155, 0.5122, 0.7421], ["O", 0.9645, 0.9923, 0.9608], ["O", 0.8479, 0.6904, 0.6472], ["Tb", 0.0211, 0.1918, 0.6793], ["O", 0.6836, 0.0191, 0.8906], ["Tb", 0.7664, 0.7327, 0.8707], ["O", 0.5136, 0.7263, 0.7884], ["O", 0.9718, 0.1481, 0.9023], ["Tb", 0.184, 0.0193, 0.6792], ["Tb", 0.8221, 0.3369, 0.6772], ["O", 0.6877, 0.8419, 0.6494], ["O", 0.5146, 0.9937, 0.9601], ["Tb", 0.1491, 0.806, 0.7409], ["Tb", 0.1825, 0.8597, 0.8675], ["O", 0.888, 0.3616, 0.9025], ["O", 0.3468, 0.18, 0.6517], ["O", 0.1449, 0.146, 0.7125], ["O", 0.1836, 0.8331, 0.959], ["Tb", 0.3192, 0.3145, 0.7407], ["O", 0.4928, 0.4797, 0.96], ["O", 0.8192, 0.6466, 0.9565], ["O", 0.1837, 0.3521, 0.6513], ["O", 0.3096, 0.4901, 0.7203], ["Tb", 0.7834, 0.0009, 0.9317], ["Tb", 0.5832, 0.5775, 0.8037], ["O", 0.1721, 0.8429, 0.6513], ["O", 0.0302, 0.6901, 0.906], ["O", 0.0624, 0.9057, 0.767], ["O", 0.0845, 0.3075, 0.85], ["Tb", 0.3395, 0.5369, 0.6724], ["Tb", 0.0284, 0.3289, 0.9319], ["O", 0.328, 0.0872, 0.8528], ["O", 0.6786, 0.2793, 0.8488], ["O", 0.6427, 0.812, 0.9596]]}, "structure_after_r2scan": {"lattice_angstrom": [[9.567, 5.524, 0.0], [-9.567, 5.524, 0.0], [0.0, 0.0, 46.012]], "sites_fractional": [["Ga", 0.9992, 0.5008, 0.6097], ["Ga", 0.1671, 0.8367, 0.61], ["Ga", 0.0011, 0.0038, 0.612], ["Ga", 0.1682, 0.3359, 0.6106], ["Ga", 0.3321, 0.6727, 0.6071], ["Ga", 0.3334, 0.1689, 0.6107], ["Ga", 0.5039, 0.5064, 0.6099], ["Ga", 0.6691, 0.8371, 0.6092], ["Ga", 0.5018, 0.003, 0.6107], ["Ga", 0.6685, 0.3339, 0.6071], ["Ga", 0.836, 0.6714, 0.6076], ["Ga", 0.8341, 0.1686, 0.6105], ["N", 0.1629, 0.6693, 0.5951], ["N", 0.335, 0.0032, 0.5965], ["N", 0.1681, 0.1699, 0.5965], ["N", 0.336, 0.5034, 0.5965], ["N", 0.5026, 0.8373, 0.5953], ["N", 0.4996, 0.3377, 0.5963], ["N", 0.6667, 0.6692, 0.5953], ["N", 0.8366, 0.004, 0.5962], ["N", 0.6683, 0.1661, 0.5952], ["N", 0.8339, 0.5027, 0.5948], ["N", 0.0037, 0.8406, 0.5957], ["N", 0.0014, 0.3346, 0.5963], ["Ga", 0.1653, 0.6671, 0.5531], ["Ga", 0.3337, 0.0004, 0.5539], ["Ga", 0.1665, 0.1667, 0.5541], ["Ga", 0.3335, 0.4998, 0.5536], ["Ga", 0.501, 0.8347, 0.5533], ["Ga", 0.4992, 0.3338, 0.5536], ["Ga", 0.6663, 0.6669, 0.5531], ["Ga", 0.8346, 0.001, 0.5539], ["Ga", 0.6669, 0.1655, 0.5533], ["Ga", 0.8339, 0.5005, 0.553], ["Ga", 0.0013, 0.8354, 0.5536], ["Ga", 0.0, 0.3332, 0.5538], ["N", 0.0, 0.5, 0.5394], ["N", 0.1667, 0.8333, 0.5394], ["N", 0.0, 0.0, 0.5394], ["N", 0.1667, 0.3333, 0.5394], ["N", 0.3333, 0.6667, 0.5394], ["N", 0.3333, 0.1667, 0.5394], ["N", 0.5, 0.5, 0.5394], ["N", 0.6667, 0.8333, 0.5394], ["N", 0.5, 0.0, 0.5394], ["N", 0.6667, 0.3333, 0.5394], ["N", 0.8333, 0.6667, 0.5394], ["N", 0.8333, 0.1667, 0.5394], ["Ga", 0.0, 0.5, 0.4969], ["Ga", 0.1667, 0.8333, 0.4969], ["Ga", 0.0, 0.0, 0.4969], ["Ga", 0.1667, 0.3333, 0.4969], ["Ga", 0.3333, 0.6667, 0.4969], ["Ga", 0.3333, 0.1667, 0.4969], ["Ga", 0.5, 0.5, 0.4969], ["Ga", 0.6667, 0.8333, 0.4969], ["Ga", 0.5, 0.0, 0.4969], ["Ga", 0.6667, 0.3333, 0.4969], ["Ga", 0.8333, 0.6667, 0.4969], ["Ga", 0.8333, 0.1667, 0.4969], ["N", 0.1667, 0.6667, 0.483], ["N", 0.3333, 1.0, 0.483], ["N", 0.1667, 0.1667, 0.483], ["N", 0.3333, 0.5, 0.483], ["N", 0.5, 0.8333, 0.483], ["N", 0.5, 0.3333, 0.483], ["N", 0.6667, 0.6667, 0.483], ["N", 0.8333, 1.0, 0.483], ["N", 0.6667, 0.1667, 0.483], ["N", 0.8333, 0.5, 0.483], ["N", 0.0, 0.8333, 0.483], ["N", 1.0, 0.3333, 0.483], ["Ga", 0.1667, 0.6667, 0.4405], ["Ga", 0.3333, 1.0, 0.4405], ["Ga", 0.1667, 0.1667, 0.4405], ["Ga", 0.3333, 0.5, 0.4405], ["Ga", 0.5, 0.8333, 0.4405], ["Ga", 0.5, 0.3333, 0.4405], ["Ga", 0.6667, 0.6667, 0.4405], ["Ga", 0.8333, 1.0, 0.4405], ["Ga", 0.6667, 0.1667, 0.4405], ["Ga", 0.8333, 0.5, 0.4405], ["Ga", 0.0, 0.8333, 0.4405], ["Ga", 1.0, 0.3333, 0.4405], ["N", 0.0, 0.5, 0.4265], ["N", 0.1667, 0.8333, 0.4265], ["N", 0.0, 0.0, 0.4265], ["N", 0.1667, 0.3333, 0.4265], ["N", 0.3333, 0.6667, 0.4265], ["N", 0.3333, 0.1667, 0.4265], ["N", 0.5, 0.5, 0.4265], ["N", 0.6667, 0.8333, 0.4265], ["N", 0.5, 0.0, 0.4265], ["N", 0.6667, 0.3333, 0.4265], ["N", 0.8333, 0.6667, 0.4265], ["N", 0.8333, 0.1667, 0.4265], ["Ga", 0.0, 0.5, 0.384], ["Ga", 0.1667, 0.8333, 0.384], ["Ga", 0.0, 0.0, 0.384], ["Ga", 0.1667, 0.3333, 0.384], ["Ga", 0.3333, 0.6667, 0.384], ["Ga", 0.3333, 0.1667, 0.384], ["Ga", 0.5, 0.5, 0.384], ["Ga", 0.6667, 0.8333, 0.384], ["Ga", 0.5, 0.0, 0.384], ["Ga", 0.6667, 0.3333, 0.384], ["Ga", 0.8333, 0.6667, 0.384], ["Ga", 0.8333, 0.1667, 0.384], ["N", 0.1667, 0.6667, 0.3701], ["N", 0.3333, 1.0, 0.3701], ["N", 0.1667, 0.1667, 0.3701], ["N", 0.3333, 0.5, 0.3701], ["N", 0.5, 0.8333, 0.3701], ["N", 0.5, 0.3333, 0.3701], ["N", 0.6667, 0.6667, 0.3701], ["N", 0.8333, 1.0, 0.3701], ["N", 0.6667, 0.1667, 0.3701], ["N", 0.8333, 0.5, 0.3701], ["N", 0.0, 0.8333, 0.3701], ["N", 1.0, 0.3333, 0.3701], ["H", 0.3333, 1.0, 0.3479], ["H", 0.1667, 0.1667, 0.3479], ["H", 0.3333, 0.5, 0.3479], ["H", 0.5, 0.8333, 0.3479], ["H", 0.6667, 0.6667, 0.3479], ["H", 0.6667, 0.1667, 0.3479], ["H", 0.8333, 0.5, 0.3479], ["H", 0.0, 0.8333, 0.3479], ["H", 1.0, 0.3333, 0.3479], ["Ga", 0.9995, 0.4954, 0.9972], ["Ga", 0.1702, 0.8341, 0.9983], ["Ga", 0.994, 0.001, 0.9989], ["Ga", 0.1651, 0.3273, 0.0002], ["Ga", 0.3337, 0.6645, 0.0079], ["Ga", 0.3255, 0.155, 0.0014], ["Ga", 0.499, 0.4961, 0.9994], ["Ga", 0.6638, 0.8291, 0.9993], ["Ga", 0.5015, 0.997, 0.9985], ["Ga", 0.6638, 0.3292, 0.0073], ["Ga", 0.8299, 0.6639, 0.997], ["Ga", 0.8339, 0.1665, 0.999], ["N", 0.1639, 0.6631, 0.0133], ["N", 0.3351, 0.9939, 0.0147], ["N", 0.1628, 0.1616, 0.0151], ["N", 0.3337, 0.4968, 0.0144], ["N", 0.4999, 0.8315, 0.0149], ["N", 0.4953, 0.3278, 0.0143], ["N", 0.6656, 0.6624, 0.0135], ["N", 0.8264, 0.9974, 0.0143], ["N", 0.6664, 0.1641, 0.0144], ["N", 0.8337, 0.4986, 0.0127], ["N", 0.999, 0.8303, 0.0119], ["N", 0.0007, 0.3335, 0.0138], ["Ga", 0.1643, 0.6666, 0.0565], ["Ga", 0.3336, 0.9987, 0.0563], ["Ga", 0.1652, 0.1653, 0.0566], ["Ga", 0.3332, 0.4977, 0.0571], ["Ga", 0.5023, 0.8353, 0.0571], ["Ga", 0.4977, 0.3325, 0.0571], ["Ga", 0.6673, 0.6667, 0.0557], ["Ga", 0.8328, 0.9998, 0.056], ["Ga", 0.667, 0.1644, 0.0569], ["Ga", 0.8355, 0.5023, 0.0562], ["Ga", 0.9998, 0.8336, 0.0549], ["Ga", 0.9999, 0.3333, 0.0558], ["N", 0.0, 0.5, 0.0704], ["N", 0.1667, 0.8333, 0.0704], ["N", 0.0, 0.0, 0.0704], ["N", 0.1667, 0.3333, 0.0704], ["N", 0.3333, 0.6667, 0.0704], ["N", 0.3333, 0.1667, 0.0704], ["N", 0.5, 0.5, 0.0704], ["N", 0.6667, 0.8333, 0.0704], ["N", 0.5, 0.0, 0.0704], ["N", 0.6667, 0.3333, 0.0704], ["N", 0.8333, 0.6667, 0.0704], ["N", 0.8333, 0.1667, 0.0704], ["Ga", 0.0, 0.5, 0.1129], ["Ga", 0.1667, 0.8333, 0.1129], ["Ga", 0.0, 0.0, 0.1129], ["Ga", 0.1667, 0.3333, 0.1129], ["Ga", 0.3333, 0.6667, 0.1129], ["Ga", 0.3333, 0.1667, 0.1129], ["Ga", 0.5, 0.5, 0.1129], ["Ga", 0.6667, 0.8333, 0.1129], ["Ga", 0.5, 0.0, 0.1129], ["Ga", 0.6667, 0.3333, 0.1129], ["Ga", 0.8333, 0.6667, 0.1129], ["Ga", 0.8333, 0.1667, 0.1129], ["N", 0.1667, 0.6667, 0.1268], ["N", 0.3333, 1.0, 0.1268], ["N", 0.1667, 0.1667, 0.1268], ["N", 0.3333, 0.5, 0.1268], ["N", 0.5, 0.8333, 0.1268], ["N", 0.5, 0.3333, 0.1268], ["N", 0.6667, 0.6667, 0.1268], ["N", 0.8333, 1.0, 0.1268], ["N", 0.6667, 0.1667, 0.1268], ["N", 0.8333, 0.5, 0.1268], ["N", 0.0, 0.8333, 0.1268], ["N", 1.0, 0.3333, 0.1268], ["Ga", 0.1667, 0.6667, 0.1693], ["Ga", 0.3333, 1.0, 0.1693], ["Ga", 0.1667, 0.1667, 0.1693], ["Ga", 0.3333, 0.5, 0.1693], ["Ga", 0.5, 0.8333, 0.1693], ["Ga", 0.5, 0.3333, 0.1693], ["Ga", 0.6667, 0.6667, 0.1693], ["Ga", 0.8333, 1.0, 0.1693], ["Ga", 0.6667, 0.1667, 0.1693], ["Ga", 0.8333, 0.5, 0.1693], ["Ga", 0.0, 0.8333, 0.1693], ["Ga", 1.0, 0.3333, 0.1693], ["N", 0.0, 0.5, 0.1832], ["N", 0.1667, 0.8333, 0.1832], ["N", 0.0, 0.0, 0.1832], ["N", 0.1667, 0.3333, 0.1832], ["N", 0.3333, 0.6667, 0.1832], ["N", 0.3333, 0.1667, 0.1832], ["N", 0.5, 0.5, 0.1832], ["N", 0.6667, 0.8333, 0.1832], ["N", 0.5, 0.0, 0.1832], ["N", 0.6667, 0.3333, 0.1832], ["N", 0.8333, 0.6667, 0.1832], ["N", 0.8333, 0.1667, 0.1832], ["Ga", 0.0, 0.5, 0.2258], ["Ga", 0.1667, 0.8333, 0.2258], ["Ga", 0.0, 0.0, 0.2258], ["Ga", 0.1667, 0.3333, 0.2258], ["Ga", 0.3333, 0.6667, 0.2258], ["Ga", 0.3333, 0.1667, 0.2258], ["Ga", 0.5, 0.5, 0.2258], ["Ga", 0.6667, 0.8333, 0.2258], ["Ga", 0.5, 0.0, 0.2258], ["Ga", 0.6667, 0.3333, 0.2258], ["Ga", 0.8333, 0.6667, 0.2258], ["Ga", 0.8333, 0.1667, 0.2258], ["N", 0.1667, 0.6667, 0.2397], ["N", 0.3333, 1.0, 0.2397], ["N", 0.1667, 0.1667, 0.2397], ["N", 0.3333, 0.5, 0.2397], ["N", 0.5, 0.8333, 0.2397], ["N", 0.5, 0.3333, 0.2397], ["N", 0.6667, 0.6667, 0.2397], ["N", 0.8333, 1.0, 0.2397], ["N", 0.6667, 0.1667, 0.2397], ["N", 0.8333, 0.5, 0.2397], ["N", 0.0, 0.8333, 0.2397], ["N", 1.0, 0.3333, 0.2397], ["H", 0.3333, 1.0, 0.2619], ["H", 0.1667, 0.1667, 0.2619], ["H", 0.3333, 0.5, 0.2619], ["H", 0.5, 0.8333, 0.2619], ["H", 0.6667, 0.6667, 0.2619], ["H", 0.6667, 0.1667, 0.2619], ["H", 0.8333, 0.5, 0.2619], ["H", 0.0, 0.8333, 0.2619], ["H", 1.0, 0.3333, 0.2619], ["Tb", 0.4945, 0.1199, 0.7392], ["O", 0.538, 0.6811, 0.8872], ["O", 0.9663, 0.3302, 0.7091], ["Tb", 0.9843, 0.6604, 0.6753], ["O", 0.7927, 0.1457, 0.8207], ["O", 0.275, 0.707, 0.7581], ["O", 0.989, 0.366, 0.7741], ["O", 0.3051, 0.1238, 0.9628], ["O", 0.657, 0.3121, 0.6462], ["O", 0.5096, 0.5019, 0.7602], ["Tb", 0.2794, 0.4708, 0.8677], ["Tb", 0.3349, 0.831, 0.6783], ["O", 0.7531, 0.505, 0.6942], ["O", 0.0746, 0.0687, 0.8235], ["Tb", 0.4889, 0.84, 0.8716], ["O", 0.9831, 0.8562, 0.8594], ["Tb", 0.4822, 0.6804, 0.7418], ["Tb", 0.6619, 0.9854, 0.678], ["O", 0.5003, 0.9907, 0.6504], ["O", 0.4897, 0.7681, 0.6969], ["O", 0.3131, 0.6753, 0.6462], ["O", 0.5141, 0.5203, 0.6542], ["Tb", 0.8225, 0.2121, 0.8683], ["O", 0.7794, 0.6054, 0.792], ["Tb", 0.6835, 0.9334, 0.8005], ["Tb", 0.5205, 0.3368, 0.6733], ["O", 0.2241, 0.2998, 0.7837], ["O", 0.2153, 0.5054, 0.9103], ["O", 0.5029, 0.9372, 0.8264], ["Tb", 0.6188, 0.6469, 0.9309], ["O", 0.8339, 0.0381, 0.7089], ["O", 0.5039, 0.248, 0.9179], ["Tb", 0.9197, 0.9328, 0.7353], ["O", 0.8408, 0.1848, 0.96], ["O", 0.6619, 0.1606, 0.7074], ["Tb", 0.8135, 0.1832, 0.7452], ["O", 0.4077, 0.1416, 0.7815], ["O", 0.33, 0.8477, 0.8993], ["Tb", 0.1136, 0.5038, 0.7367], ["O", 0.0045, 0.8299, 0.7054], ["Tb", 0.3901, 0.03, 0.9313], ["O", 0.3072, 0.6628, 0.8464], ["Tb", 0.3196, 0.7581, 0.8051], ["O", 0.1752, 0.9998, 0.905], ["Tb", 0.8242, 0.494, 0.9223], ["Tb", 0.2985, 0.1933, 0.8131], ["Tb", 0.0173, 0.2215, 0.8046], ["O", 0.6045, 0.0316, 0.7669], ["O", 0.9578, 0.585, 0.7494], ["Tb", 0.5094, 0.306, 0.8725], ["O", 0.442, 0.4071, 0.8358], ["O", 0.8726, 0.0422, 0.772], ["Tb", 0.3315, 0.2929, 0.9355], ["O", 0.681, 0.527, 0.8944], ["O", 0.7327, 0.7872, 0.826], ["Tb", 0.7097, 0.7026, 0.6777], ["O", 0.9765, 0.4906, 0.6491], ["O", 0.4927, 0.3067, 0.7208], ["O", 0.8315, 0.1678, 0.6516], ["O", 0.1532, 0.662, 0.7023], ["O", 0.3129, 0.9706, 0.7125], ["Tb", 0.1792, 0.6688, 0.9272], ["Tb", 0.5945, 0.1618, 0.8085], ["Tb", 0.0067, 0.8607, 0.9349], ["O", 0.8138, 0.8337, 0.9118], ["Tb", 0.9612, 0.8351, 0.8095], ["O", 0.7096, 0.7244, 0.7276], ["O", 0.7112, 0.3238, 0.7691], ["O", 0.2929, 0.2937, 0.8886], ["O", 0.0169, 0.0269, 0.6518], ["O", 0.0939, 0.729, 0.8139], ["Tb", 0.0904, 0.106, 0.8735], ["O", 0.0062, 0.5032, 0.9572], ["Tb", 0.9076, 0.5019, 0.7926], ["O", 0.1812, 0.3264, 0.9615], ["Tb", 0.7049, 0.5074, 0.7424], ["O", 0.9601, 0.9957, 0.9606], ["O", 0.8433, 0.6896, 0.6467], ["Tb", 0.0157, 0.1932, 0.6798], ["O", 0.663, 0.0238, 0.8918], ["Tb", 0.7601, 0.7266, 0.8708], ["O", 0.5007, 0.7224, 0.7893], ["O", 0.95, 0.1404, 0.902], ["Tb", 0.1755, 0.0169, 0.6795], ["Tb", 0.8129, 0.3348, 0.6775], ["O", 0.6815, 0.8391, 0.6489], ["O", 0.5223, 0.9965, 0.96], ["Tb", 0.1397, 0.8029, 0.7415], ["Tb", 0.1806, 0.8662, 0.8678], ["O", 0.8907, 0.3691, 0.9016], ["O", 0.3389, 0.1766, 0.651], ["O", 0.1363, 0.1429, 0.7128], ["O", 0.1829, 0.8294, 0.9585], ["Tb", 0.3109, 0.3082, 0.7421], ["O", 0.4905, 0.4742, 0.9601], ["O", 0.8159, 0.6476, 0.9569], ["O", 0.1795, 0.3509, 0.6509], ["O", 0.3017, 0.4837, 0.7207], ["Tb", 0.7636, 0.9979, 0.932], ["Tb", 0.5709, 0.5762, 0.8047], ["O", 0.1647, 0.8395, 0.6511], ["O", 0.0143, 0.6844, 0.9061], ["O", 0.0555, 0.9085, 0.7671], ["O", 0.0733, 0.2995, 0.8508], ["Tb", 0.334, 0.5359, 0.6728], ["Tb", 0.0232, 0.324, 0.9314], ["O", 0.3344, 0.0875, 0.8514], ["O", 0.6744, 0.2898, 0.8478], ["O", 0.6345, 0.8064, 0.9603]]}, "definitions": "The barrier for holes is the channel's valence edge less the insulator's, and that for electrons is the insulator's conduction edge less the channel's. By our own rule, the glass's valence edge passes over one filled level for every 20 anions, which in oxides usually puts it 0.2 to 0.7 eV under the highest, and with nitrogen can put it further. Its conduction edge passes over up to as many empty levels that are spread over fewer than ten atoms.", "run_times": ["r²SCAN and HSE06 on the channel's crystal in our DFT code (4 atoms): 11 s on 16 vCPUs (Intel Xeon).", "melt, quench and vibrations of the glass with PET-MAD, 6 runs (95 atoms): 2,027 to 2,539 s each on 4 vCPUs (AMD EPYC).", "r²SCAN relaxation of the glass in our DFT code, 6 runs (95 atoms): 109 to 561 s each on 16 vCPUs (AMD EPYC, Intel Xeon).", "levels of the glass in our DFT code, once with HSE06 and twice with dielectric-dependent PBE0, 6 runs (95 atoms): 208 to 405 s each on 16 vCPUs (AMD EPYC).", "melt and quench of the insulator on the channel with PET-MAD, 10 runs (277 atoms): 827 to 2,164 s each on 16 vCPUs (AMD EPYC, Intel Xeon).", "r²SCAN relaxation of the stack in our DFT code, 10 runs (367 atoms): 367 to 754 s each on 16 vCPUs (AMD EPYC, Intel Xeon)."]}